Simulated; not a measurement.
{"film": "amorphous In₂O₃ (in cells of 150 atoms)", "defect": "one added H", "series": "Added H atoms in amorphous In₂O₃ (in cells of 150 atoms), from site to site", "method": "Plane-wave PAW DFT in our DFT code, at the one k-point (¼, ¼, ¼) and at the film's own fixed lattice. r²SCAN found the structures, with the middle of a smooth cutoff at 330 eV in the searches and then at 540 eV. HSE06, DD-PBE0 and HISS are single points at those structures, at 510 eV. DD-PBE0 has 1/ε∞ = 0.238 of exact exchange, by the film's calculated ε∞, and HISS is a double range-separated hybrid. An even number of electrons was relaxed without spin, and then tested for a lower magnetic state in r²SCAN, but in the hybrids only at saddles with a narrow gap. \"HSE06, relaxed\" is no single point, but has each structure converged again in HSE06. At each charge DFT relaxed starting structures about the site, and for a full shell that stayed there a learned potential proposed more. The lowest form at the site was taken, which needn't be the lowest in the cell. Where hops were searched, it then settled, step by step, into any lower minimum that it reaches with its electrons kept, either over less than 0.2 eV or, if that minimum is no hop away, by a way no higher than its lowest hop. Values are for the settled form unless they say otherwise. H was searched throughout one sphere, of radius 3.5 Å about an O, so its forms lie at different places. At +1 it's a hydroxyl. At −1 it was searched as H⁻ on metal, and separately as a hydroxyl beside two electrons that metals trap within 4.2 Å of the H, and a level takes the lower of those in each method unless it says otherwise. That second search mostly began by drawing two metals together as the O between them made way, or by making room for a lone pair on any Sn, Sb or Ge. It had no learned potential, hops or settling, so how fast its form arises is unknown, and charge 0 wasn't started from it. A formation energy has the Fermi level at the conduction edge, counts O from ½O₂ and H from ½H₂ at rest, and has Kumagai and Oba's correction for a charge's images. A level (q/q′) is the Fermi level at which those charges tie. Levels are counted from the same method's conduction edge in the perfect cell, with its atoms at rest, so a negative one is in the gap and a positive one in the band. That edge is at Γ, from a 2×2×2 mesh. Electrons that spread over more than a quarter of the atoms are the band's, and give no value. Atoms' shares and charges, lengths and harmonic wavenumbers are r²SCAN's. A free energy adds the ideal gas and three modes for each atom that comes or goes, and no other change in the film's vibrations or edges. To see whether the glass itself had relaxed, each full shell's form was undone, with any missing O put back in the best of up to 25 holes. A form one hop away wasn't, and may include such a gain. It's the end of one of the lowest few hops, and others may end lower. A metal counts as bonded to O and to H within 2.65 and 2.45 Å for In. A bond to O is broken or made if it passes that by 0.15 Å on both sides. Coordinates are in Å from the O, the vacant site, the H or the middle of two H.", "film's_making": "The film is modelled by 6 cubic and periodic cells of 150 atoms, with no surface and no hydrogen of their own. They're fully oxidised (In at +3), so no cation dopes them, and they have no carriers. A learned potential cooled each from a melt, at 30 K/ps from 1,900 to 700 K, at no pressure. 6 more of this film's cells were dropped for beginning to crystallise. r²SCAN relaxed the cells to zero pressure, though a cube keeps a shear stress, mostly of 1 to 2 GPa, and aged them: it put a vacancy (neutral, and +2) or a proton at each O, or a hydride beside each metal atom, relaxed, undid that and relaxed again, and kept forms that were over 0.04 eV lower with no O–O or metal–metal bond. A wider search can still find lower ones. A sputtered or ALD film isn't made so, and its structure may differ.", "known_errors": "A random sample of defects was repeated, across some tens of amorphous oxides of In or Sn with various other cations. At the same structures, 34 r²SCAN levels differed in VASP by 0.03 eV, and 70 formation energies by 0.05 (root mean squares; 2 and 4% of the gap). From each method's conduction edge, 136 levels lay on average 0.53 eV higher in r²SCAN than in the RPA with G₀W₀'s edge, and 0.38 higher in HSE06 (20 and 14% of G₀W₀'s gap). DD-PBE0's and HISS's differed from the RPA's by 2 and 4% of it (root mean squares), though their gaps are 19 and 23% wider. None of those was a one-electron level, or that of a hydroxyl's own search. At 16 sites in ten oxides with other cations than In, Ga and Zn, about 50% more starts were added to r²SCAN's search for a hydroxyl at −1. Fourteen kept their energy within 0.05 eV. One came out 0.09 eV higher, and one 0.74 lower, which lowers its level by about a third of r²SCAN's gap. The following tests are of the same methods in amorphous In–Ga–Zn oxides. At 34 sites r²SCAN's search was repeated with twice the effort and another seed. Of their 60 forms, 49 kept their energy within 0.05 eV. Seven came out lower, by up to 0.4 eV (about 30% of r²SCAN's gap), and four higher, by up to 0.75. Forms in five compositions were relaxed again in cells eight times as large, in r²SCAN at the lower cutoff and with no new search. Some bare vacancies then gave their electrons to the band, and fell by 0.4 to 1.5 eV (30% of r²SCAN's gap or more), so the small cell can hold forms that a film wouldn't. They were all three neutral ones whose filled level lay within 0.3 eV of the conduction edge, three of 13 from there to 0.7, and seven of nine at +1 within 0.6, but none of 13 deeper forms. With electrons kept at the defect, 39 levels moved by 0.05 eV (root mean square; 4% of that gap), and 81 formation energies by 0.06, but 20 others, in which more than five atoms move over 0.5 Å, by 0.18 (15%). Those tests were made before the hydroxyl was searched at −1. With about twice the starts its energy stayed within 0.05 eV at 17 of 24 sites, fell at six, by up to 0.3 eV (about 25% of r²SCAN's gap), and rose at one, by 0.4. A site then also starts from the whole cell's other minima, which lowered about one in eight, by a median of 0.3 eV and up to 1.2. Others may be missed by as much. In cells eight times as large, 20 forms with two electrons trapped beside one H were relaxed again too. Five of the nine whose filled level lay over r²SCAN's conduction edge or within 0.3 eV of it gave them to the band, but none of 11 deeper ones. With their electrons kept, their levels moved by 0.05 eV (root mean square; 3% of r²SCAN's gap). With the hydroxyl, 13 r²SCAN levels differed in VASP by 0.02 eV (2% of the gap), and 11 lay on average 0.57 eV over the RPA's, HSE06's 0.36 over, DD-PBE0's 0.04 under and HISS's 0.06 over (19, 12, 1 and 2% of G₀W₀'s gap). The correction for images puts its whole charge at the H, which by a model of two point charges lowers its level by about 0.02 eV.", "lab_check": "Nothing that this method gives for defects in this film has been checked against measurements. Against six measured amorphous oxides with Sn or Mg, HSE06's gaps were on average 31% too narrow, and HISS's and DD-PBE0's 12 and 15% off (root mean squares). What follows is of the same method in oxides of In, Ga and Zn alone. We found no measured thermodynamic level or formation energy of this defect in an amorphous film, so those and their trends with composition are unchecked. r²SCAN and HSE06 make H a shallow donor in crystalline ZnO, In₂O₃ and β-Ga₂O₃, as H or muonium is observed to be, while DD-PBE0 and HISS put its (+1/−1) level 0.3 eV under β-Ga₂O₃'s conduction edge. In dense amorphous InGaZnO₄ each method makes the lowest H⁺ stabler than the lowest H⁻ up to the conduction edge, in all eight cells, and in HSE06 no neutral atom was stable at any of 58 sites, as measured carriers and muons imply. A hydroxyl beside two trapped electrons, which was searched after that check, is stabler than the cell's lowest H⁺ at the edge in one of them in DD-PBE0 and HISS, and in none in r²SCAN or HSE06. With no bar set, H⁻'s filled level there (at the 50 or so sites where it stood out from the valence band) was on average 27% shallower in HSE06 than a measured state that grows with H but may be OH's, and 3 to 6% deeper in HISS and DD-PBE0. Five of hydrogen's harmonic wavenumbers in crystalline ZnO and In₂O₃ were 5.3% from measured ones in r²SCAN (root mean square, with the stretches' anharmonicity taken out), which just misses our bar of 5%. HSE06's gap of amorphous InGaZnO₄ is 21% under measured ones, and DD-PBE0's and HISS's are 8 to 9% over.", "cell": {"atoms": "In60 O90", "side_Å": 12.58, "film's_density_g/cm³": 7.01}, "site": "cell 4, site 148, an O that was chosen at random, apart from its cell's others", "cell's_gap_eV": {"r²SCAN": 1.0, "HSE06": 1.93, "DD-PBE0": 2.51, "HISS": 2.87, "HSE06, relaxed": 1.99}, "calculated_static_permittivity_in_the_correction": 16.6, "charges": [{"charge": "+1", "starting_structures": "52, of which 12 went to another place or bonding", "hydrogen_is": "a hydroxyl", "hydrogen": [{"nearest_O_Å": 0.972, "next_O_Å": 2.44, "between_those_O_Å": 3.39, "nearest_O's_metals": "In at 2.28 Å (6 O), In at 2.31 Å (6 O), In at 2.41 Å (6 O)", "Bader_charge_e": 0.57}], "from_the_chosen_site_Å": 2.9, "film's_change": {"furthest_move": "O by 0.28 Å"}, "atoms_within_3.5_Å_xyz": "H 0.00 0.00 0.00; O -0.90 0.25 0.28; O 2.00 -0.84 -1.11; In -2.23 -0.97 -1.12; In -1.49 2.36 -0.43; O -0.04 2.14 -1.90; O -0.71 -1.04 -2.62; In 1.89 1.26 -1.82; In -1.22 0.84 2.59; O -1.64 -2.69 0.04; O 0.42 2.12 2.45; O -0.27 -0.95 3.26; O 3.05 1.58 -0.18; O -2.65 0.99 -2.04", "H's_wavenumbers_cm⁻¹": [3635, 831, 753], "formation_energy_eV": {"r²SCAN": -1.58, "HSE06": -1.49, "DD-PBE0": -1.23, "HISS": -1.16, "HSE06, relaxed": -1.46}, "of_which_the_images'_correction_in_r²SCAN_eV": 0.1}, {"charge": "0", "searched_without": "any start from the hydroxyl beside trapped electrons, which with one electron may be a form too, and the lowest", "starting_structures": "2, of which 2 gave electrons to the conduction band", "no_form": "r²SCAN found none here, and the hybrids weren't tried."}, {"charge": "−1", "searched_as": "H⁻ on metal", "starting_structures": "45, of which 9 went to another place or bonding and 18 gave electrons to the conduction band", "hydrogen_is": "H on metal", "hydrogen": [{"nearest_O_Å": 2.559, "its_metals": "In at 1.81 Å (5 O)", "Bader_charge_e": -0.43}], "from_the_chosen_site_Å": 3.32, "film's_change": {"furthest_move": "O by 0.57 Å", "move_over_0.5_Å": "1 O"}, "atoms_within_3.5_Å_xyz": "H 0.00 0.00 0.00; In -0.53 -1.71 -0.30; O 1.58 1.00 -1.74; In 2.61 -0.14 -0.30; O -0.85 -1.79 1.84; O 1.65 -2.12 -0.63; O 2.16 -0.78 1.72; O -2.71 -0.96 -0.08; O -0.72 -1.66 -2.44; O -2.16 2.13 0.11; In 0.64 -0.23 3.00; In 0.40 -0.01 -3.11; O -1.63 0.70 -2.76; In -2.56 -0.63 2.03; O -1.25 0.78 3.05; In -3.13 0.81 -1.24", "H's_wavenumbers_cm⁻¹": [1472, 674, 600], "highest_filled_Kohn–Sham_level_with_over_8%_on_H,_where_near_or_over_the_valence_edge_eV": {"r²SCAN": -0.44, "HSE06": -1.14, "DD-PBE0": -1.71, "HISS": -1.87, "HSE06, relaxed": -1.17}, "formation_energy_eV": {"r²SCAN": 1.93, "HSE06": 1.86, "DD-PBE0": 1.6, "HISS": 1.49, "HSE06, relaxed": 1.83}, "of_which_the_images'_correction_in_r²SCAN_eV": 0.09, "to_add_for_a_free_energy_eV": {"for its H, against 0.05 bar of H₂": {"100 °C": 0.28, "250 °C": 0.4}}}, {"charge": "−1", "searched_as": "a hydroxyl beside two trapped electrons", "starting_structures": "88, of which 70 gave electrons to the conduction band, 7 went to another place or bonding and 3 trapped their charge elsewhere in the film", "hydrogen_is": "a hydroxyl", "hydrogen": [{"nearest_O_Å": 0.973, "next_O_Å": 2.27, "between_those_O_Å": 3.22, "nearest_O's_metals": "In at 2.30 Å (6 O), In at 2.35 Å (6 O), In at 2.36 Å (6 O)", "Bader_charge_e": 0.58}], "trapped_electrons": {"of_the_highest_filled_level": "In with 3 O has 17% (and gains 0.57 e), In with 4 O has 14% (and gains 0.51 e)", "closest_of_those_metals": "In–In at 2.79 Å, against 3.18 in the perfect film"}, "from_the_chosen_site_Å": 3.05, "film's_change": {"furthest_move": "O by 3.66 Å", "move_over_0.5_Å": "7 O and 2 In", "bonds_broken": "10 In–O", "bonds_made": "9 In–O"}, "atoms_within_3.5_Å_xyz": "H 0.00 0.00 0.00; O -0.89 0.29 0.26; O 1.74 -0.88 -1.17; In -2.29 -0.95 -1.17; O -0.09 2.05 -1.99; In 1.77 1.16 -1.94; In -1.38 0.75 2.46; In -1.60 2.37 -0.57; O -0.89 -0.85 -2.82; O -1.78 -2.65 -0.08; O 2.86 1.51 -0.25; O -0.41 -1.04 3.10; O 0.32 2.05 2.69; O -2.77 0.99 -1.84", "H's_wavenumbers_cm⁻¹": [3602, 837, 761], "trapped_electrons'_Kohn–Sham_level_eV": {"r²SCAN": -0.21, "HSE06": -0.72, "DD-PBE0": -1.28, "HISS": -1.26, "HSE06, relaxed": -0.77}, "formation_energy_eV": {"r²SCAN": 1.13, "HSE06": 0.78, "DD-PBE0": 0.54, "HISS": 0.33, "HSE06, relaxed": 0.71}, "of_which_the_images'_correction_in_r²SCAN_eV": -0.02, "relaxed_at_+1,_in_r²SCAN_at_the_lower_cutoff": {"over_the_form_given_at_+1_eV": 1.75, "film's_furthest_atom_from_its_first_place_Å": 3.74}}], "level_(+1/−1)_from_the_conduction_edge_eV": {"r²SCAN": 1.35, "HSE06": 1.14, "DD-PBE0": 0.88, "HISS": 0.75, "HSE06, relaxed": 1.09}, "that_level_with_each_form_at_−1_eV": {"searched as H⁻ on metal": {"r²SCAN": 1.75, "HSE06": 1.67, "DD-PBE0": 1.41, "HISS": 1.33, "HSE06, relaxed": 1.65}, "searched as a hydroxyl beside two trapped electrons": {"r²SCAN": 1.35, "HSE06": 1.14, "DD-PBE0": 0.88, "HISS": 0.75, "HSE06, relaxed": 1.09}}, "stable_charge_at_the_conduction_edge,_before_any_hop": {"r²SCAN": "+1", "HSE06": "+1", "DD-PBE0": "+1", "HISS": "+1", "HSE06, relaxed": "+1"}, "those_methods_agree_on_it": true, "notes": ["In the second form at −1, in r²SCAN, the highest filled level lies over the conduction edge or within 0.3 eV of it, so in a larger cell the band may take its electrons.", "In the second form at −1, the film doesn't go back once the defect is undone, but in r²SCAN stays 2.13 eV over where it began."], "note_on_the_runs": "A run of rough relaxations has up to four, with the time of all and the steps of the longest.", "run_times": ["rough r²SCAN relaxations of a search, in our DFT code, 56 runs (150 to 151 atoms): 67 to 1,083 s each on 4 vCPUs (AMD EPYC, Intel Xeon).", "relaxations with a learned potential, and not DFT, 2 runs (151 atoms): 7 s each on one shared H100.", "r²SCAN relaxation and single point, in our DFT code, 5 runs (150 to 151 atoms): 145 to 445 s each on 8 vCPUs (AMD EPYC, Intel Xeon).", "single points in HSE06, DD-PBE0, HISS, with the search for lower states, in our DFT code, 3 runs (151 atoms): 721 to 1,365 s each on 16 vCPUs (AMD EPYC, Intel Xeon).", "HSE06 relaxation and single point, in our DFT code, 3 runs (151 atoms): 374 to 500 s each on 16 vCPUs (AMD EPYC, Intel Xeon).", "r²SCAN force constants by finite differences, in our DFT code, 3 runs (151 atoms): 213 to 737 s each on 8 vCPUs (Intel Xeon).", "the molecule H₂ in each method, in our DFT code (2 atoms): 105 s on 8 vCPUs (AMD EPYC).", "single points in HSE06, DD-PBE0, HISS, with the search for lower states, in our DFT code (150 atoms): 33 s on one H100.", "HSE06 relaxation and single point, in our DFT code (150 atoms): 20 s on one H100.", "single points in r²SCAN, HSE06, DD-PBE0, HISS, with the search for lower states, in our DFT code (150 atoms): 2,304 s on 32 vCPUs (AMD EPYC).", "single points in HSE06, with the search for lower states, in our DFT code (150 atoms): 655 s on 32 vCPUs (AMD EPYC)."]}